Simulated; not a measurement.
{"defect": "Al in place of Hf", "place": "3.1 Å from the electrode's outer plane at interface 1, in the amorphous HfO₂", "stack": "amorphous HfO₂ between W(110) electrodes with 6.2 more O per nm²", "series": ["Al in place of the oxide's cation, in a stack of amorphous HfO₂ between W(110) electrodes with 6.2 more O per nm², by its depth", "Impurities in place of the oxide's cation at interface 1, in a stack of amorphous HfO₂ between W(110) electrodes with 6.2 more O per nm², by the element", "Al in place of the oxide's cation at the interface, for amorphous HfO₂ between electrodes, by the electrode"], "model": "The clean cell has 250 atoms and an area of 114 Å², with sides of 10.4 and 11.0 Å. It repeats the electrode and the oxide with no vacuum, so it's a shorted capacitor with two interfaces, whose outer planes of metal are 19.9 Å apart. The electrode is 5 atomic planes of bcc W(110). It has r²SCAN's lattice. The oxide has 7 O atoms beyond its formula for each interface. So thin a glass lies partly in layers along the electrodes. The learned potential PET-MAD melted the oxide and cooled it over 19 ps to its bulk's density, with springs that kept the electrode whole and the layers from mixing. r²SCAN took the lowest of 3 such stacks, tried 28 local disturbances on it (none of the last round lowered it by over 0.06 eV), and relaxed its atoms and period. It is one model, and a real interface has many structures. A barrier comes from a straight line through the oxide's inner potentials, extended towards the metal, though in a glass they can bend. ", "method": "Plane-wave PAW DFT, with waves that fade out about a cutoff of 510 eV and end at 561, a shifted 2×2×1 k-mesh and 0.2 eV of Gaussian smearing, extrapolated to none. The meta-GGA r²SCAN relaxed all the atoms. The screened hybrid HSE06, the meta-GGA LAK and the GGA PBEsol are single points on its structures. Each functional's last run had a search for lower electronic states, and a free spin unless a note says otherwise. A hybrid gives the oxide the widest gap of these, and is the least suited to the metal. The learned potential PET-MAD relaxed 23 starts at this site. r²SCAN relaxed 3 of the resulting forms. Before r²SCAN's lowest form was chosen, another learned potential relaxed 64 distortions of the best so far, and r²SCAN relaxed 2 of the new forms that it gave. The lattice is the clean stack's. Every formation energy includes r²SCAN's step to a 4×4×1 mesh, which is +0.08 eV. The oxide's band edges are its bulk's in the same functional, lined up by the potential at its inner atoms. A glass's lie in the tails of its bands. The cell is neutral, so any charge on the defect comes from the electrodes, whose Fermi level sets it. Every value is for this cell's 8.8 × 10¹³ defects per cm², with no correction to a lone defect. Inside the oxide that density favours smaller charges, lowers a positive defect's levels and raises a negative one's. No value has vibrations or temperature.", "known_errors": "Against 10 measured barriers for electrons, in stacks with stoichiometric interfaces, HSE06 was 1.34 eV off on average (42% of their size), mostly too low. That failed our check, as it did no better between like cases than predicting no change. Against 8 measured barriers for electrons, in stacks with oxidised interfaces, HSE06 was 0.80 eV off on average (25% of their size), mostly too low. That failed our check, as it did no better between like cases than predicting no change. A defect's shift of the barrier had the measured sign in 9 of 9 cases in HSE06, as a median over sites, though 7 of those medians were under 0.1 eV. No formation energy or size of a shift was checked. Where this model's barriers differ from a real gate's, a defect inside the oxide can take another charge there, and its energy differs by about its charge times that. In r²SCAN, doubling the cell's area (at one k-point) lowered the formation energies of charged defects inside the oxide by 0.07 to 0.21 eV in HfO₂ (four cases, averaging 3.5% of their mean size) and by 0.4 to 0.5 eV in SiO₂ (three, 23%). It moved two in amorphous Al₂O₃ by −0.1 and +0.7 eV, the second of which had rebuilt the small cell's glass, and two at an interface by up to 0.06 eV. A harder search, from other random starts, agreed within 0.02 eV in 22 of 23 sampled cases, and lowered one O vacancy in a glass by 1.4 eV (23%). Both used only PET-MAD. Further starts from another learned potential lowered 5 of 50 cases by over 0.1 eV, by a median of 0.4 eV (19%) and up to 4.8, and the method says whether this case had those. No search annealed, so a lower form can still be missed, above all in a glass.", "notes": ["In r²SCAN the bonding also changed over 5 Å from the defect (W66–O97 and W67–O140), which is particular to this model, and the bands' shifts include that dipole."], "conventions": "A formation energy exchanges atoms with fcc Al and hcp Hf. A solid element has its r²SCAN structure and no spin, and a hybrid's energy for a metal is a doubtful zero. Edges and peaks count from the Fermi level, and the near atoms' places from the defect, with z rising through the oxide from interface 1 to 2. The barrier runs from the Fermi level to the oxide's conduction edge. The bands' shift fades towards a far electrode because the two are shorted. The barrier's shift follows that of the bands back to the nearer interface, and a positive one raises the electrode's effective work function. A peak is one in the density of Kohn–Sham states on the oxide's atoms near the defect, between −5 and +2.8 eV, and isn't a charge transition level. An orbital of both spins that lay wholly on those atoms would count as two states.", "the_site_in_the_clean_stack_in_r²SCAN": [{"atom": "Hf159", "bonds_angstrom": ["O 2.04", "O 2.11", "O 2.11", "O 2.14", "O 2.16", "O 2.22", "O 2.30"], "bader_charge": 2.72}], "formation_energy_eV": {"HSE06": 1.3, "r²SCAN": 1.21, "PBEsol": 1.22}, "shift_of_that_barrier_eV": {"HSE06": 0.16, "LAK": 0.15, "r²SCAN": 0.15, "PBEsol": 0.14}, "agreement_of_the_functionals": {"formation_energy": "the same sign in all, with a spread of 0.23 eV, or 19% of its mean size", "shift_of_the_barrier": "the same sign in all, with a spread of 0.02 eV, or 13% of its mean size"}, "relaxed_structure": {"r²SCAN": {"bonds_angstrom": {"Al251": {"O238": 1.85, "O237": 1.86, "O240": 1.87, "O134": 1.88, "O84": 1.9}}, "new_bonds_between_host_atoms_angstrom": {"W66–O97": 2.24, "W67–O140": 2.29, "W74–O110": 2.33, "O104–Hf139": 2.42, "O125–Hf146": 2.25}, "broken_bonds_angstrom": {"W77–O237": 2.92, "W78–O241": 2.93, "W79–O134": 3.17, "O140–Hf223": 2.98}, "largest_move_of_a_host_atom_angstrom": {"within 5 Å": 0.89, "beyond": 0.46}, "near_atoms_angstrom": {"Al251": [0.0, 0.0, 0.0], "O238": [-0.9, -1.24, 1.04], "O237": [-0.67, 0.82, -1.53], "O240": [1.3, 0.69, 1.15], "O134": [1.2, -0.9, -1.13], "O84": [-1.23, 1.17], "O125": [1.42, -2.17, 1.39], "Hf157": [-2.24, -0.03, 2.15], "Hf143": [-2.08, 2.29, -0.55], "Hf135": [1.48, -0.55, 2.77], "W72": [0.91, 0.67, -3.0], "O239": [-0.72, -2.51, -1.9], "Hf223": [2.56, -2.35, -0.29], "O229": [-0.43, 0.25, 3.46], "Hf146": [-0.55, -3.01, 2.07], "O121": [-0.55, 3.43, -1.49], "Hf219": [2.26, 2.52, 1.73]}}}, "other_minima_without_the_electronic_search": {"r²SCAN": [{"eV_higher": 0.5, "bonded_to": "six O"}, {"eV_higher": 0.61, "bonded_to": "five O"}, {"eV_higher": 0.74, "bonded_to": "five O"}]}, "electrons": {"HSE06": {"oxide_edges_nearest_the_defect_in_the_clean_stack_eV": {"valence": -4.12}, "those_edges_as_the_layer_of_defects_shifts_them_eV": {"valence": -4.13, "conduction": 1.43}, "peaks_that_it_adds_in_that_gap": "none found", "bader_electrons_gained_by_the_electrode": -0.38, "bader_charges": {"Al251": 2.58, "O238": -1.47, "O237": -1.45, "O240": -1.47, "O84": -1.42}, "their_changes_from_the_clean_stack": {"O238": -0.11, "O237": -0.11, "O240": -0.11, "O134": -0.11, "O84": -0.07}, "spin_on_the_near_atoms_muB": 0.0, "shift_of_the_oxide's_bands_eV_by_distance_from_that_interface": {"4 Å": 0.0, "8 Å": 0.09, "10 Å": 0.08, "13 Å": 0.06, "16 Å": 0.03}}, "LAK": {"oxide_edges_nearest_the_defect_in_the_clean_stack_eV": {"valence": -3.48}, "those_edges_as_the_layer_of_defects_shifts_them_eV": {"valence": -3.49, "conduction": 1.09}, "peaks_that_it_adds_in_that_gap": "none found", "bader_electrons_gained_by_the_electrode": -0.38, "bader_charges": {"Al251": 2.6, "O238": -1.48, "O237": -1.46, "O240": -1.47, "O134": -1.45, "O84": -1.42}, "their_changes_from_the_clean_stack": {"O238": -0.11, "O237": -0.1, "O240": -0.11, "O134": -0.11, "O84": -0.07}, "spin_on_the_near_atoms_muB": 0.0, "shift_of_the_oxide's_bands_eV_by_distance_from_that_interface": {"4 Å": 0.0, "8 Å": 0.09, "10 Å": 0.08, "13 Å": 0.05, "16 Å": 0.02}}, "r²SCAN": {"oxide_edges_nearest_the_defect_in_the_clean_stack_eV": {"valence": -3.37}, "those_edges_as_the_layer_of_defects_shifts_them_eV": {"valence": -3.38, "conduction": 1.06}, "peaks_that_it_adds_in_that_gap": "none found", "bader_electrons_gained_by_the_electrode": -0.36, "bader_charges": {"Al251": 2.59, "O238": -1.46, "O237": -1.43, "O240": -1.45, "O134": -1.42, "O84": -1.4}, "their_changes_from_the_clean_stack": {"O238": -0.12, "O237": -0.11, "O240": -0.12, "O134": -0.12, "O84": -0.08}, "spin_on_the_near_atoms_muB": 0.0, "shift_of_the_oxide's_bands_eV_by_distance_from_that_interface": {"4 Å": 0.0, "8 Å": 0.08, "10 Å": 0.08, "13 Å": 0.05, "16 Å": 0.02}}, "PBEsol": {"oxide_edges_nearest_the_defect_in_the_clean_stack_eV": {"valence": -3.04}, "those_edges_as_the_layer_of_defects_shifts_them_eV": {"valence": -3.05, "conduction": 0.84}, "peaks_that_it_adds_in_that_gap": "none found", "bader_electrons_gained_by_the_electrode": -0.34, "bader_charges": {"Al251": 2.53, "O238": -1.41, "O237": -1.38, "O240": -1.4, "O134": -1.37, "O84": -1.35}, "their_changes_from_the_clean_stack": {"O238": -0.12, "O237": -0.12, "O240": -0.12, "O134": -0.12, "O84": -0.08}, "spin_on_the_near_atoms_muB": 0.0, "shift_of_the_oxide's_bands_eV_by_distance_from_that_interface": {"4 Å": 0.0, "8 Å": 0.08, "10 Å": 0.07, "13 Å": 0.05, "16 Å": 0.02}}}, "run_times": ["search of the defect's forms with the learned potential PET-MAD (250 atoms): 452 s on 16 vCPUs (AMD EPYC).", "relaxation with r²SCAN, 6 runs (250 atoms): 175 to 1,774 s each on 16 vCPUs (AMD EPYC, AMD EPYC 9755, Intel Xeon, Intel Xeon 6975P-C, Intel Xeon Platinum 8488C).", "single point with r²SCAN, 3 runs (250 atoms): 482 to 3,311 s each on 32 vCPUs (AMD EPYC, AMD EPYC 9755).", "relaxations with a learned potential, and not DFT (250 atoms): 12 s on one shared H100.", "single point with r²SCAN (250 atoms): 24 s on one H100.", "relaxation with r²SCAN (250 atoms): 29 s on one H100.", "single point with HSE06, 2 runs (250 atoms): 222 to 274 s each on one H100.", "single point with LAK (250 atoms): 974 s on 32 vCPUs (AMD EPYC).", "single point with LAK (250 atoms): 89 s on one H100.", "single point with PBEsol (250 atoms): 487 s on 32 vCPUs (AMD EPYC).", "single point with PBEsol (250 atoms): 40 s on one H100."]}